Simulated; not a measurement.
{"formula": "Ca2Ge", "space_group": "Pnma", "property": "the gap and the moments in a hybrid functional", "method": {"name": "a hybrid functional, starting from the crystal as relaxed in r²SCAN", "program": "dft", "settings": {"hybrid": "r2SCANh"}, "run_in": "r²SCANh", "as_run": ["The DFT code calculated the crystal as relaxed in r²SCAN, with no atom moved, in r²SCANh, which has 10% exact exchange at every range, with the rest of exchange and correlation from r²SCAN."], "in_general": "Bands and any moments are made self-consistent in the hybrid from the ground state's magnetic order, with atoms held and without spin–orbit coupling. The less a crystal screens, the more exact exchange it needs. In our tests against 125 nonmagnetic solids' measured gaps, HSE06 was mostly nearer where PBE0 gave under 5 eV, which averaged 0.5 too wide. PBE0 was nearer above. Beyond 6.5 eV both fell short. The DFT code gives the levels and the moments, and our own scripts find the band edges among them.", "caveats": ["This is the usual orthorhombic Ca₂Ge. A hexagonal structure has also been reported, whose bonds are implausible."]}, "notes": ["The DFT code calculated the crystal as relaxed in r²SCAN, with no atom moved, in r²SCANh, which has 10% exact exchange at every range, with the rest of exchange and correlation from r²SCAN."], "values": {"band_gap_by_r²SCANh_in_eV": 0.96}, "structure": {"cell": {"a": 7.654, "b": 4.832, "c": 9.015}, "sites": [["Ca", "4c", 0.0188, 0.25, 0.1768], ["Ca", "4c", 0.1531, 0.25, 0.5757], ["Ge", "4c", 0.2536, 0.25, 0.8966]], "relaxed_in": "r²SCAN", "starting_structure": "a calculated one from the Materials Project"}, "notes_on_the_results": {"notes": ["Band gap (r²SCANh): 0.96 eV, direct, at Γ. r²SCAN's own gap is 0.60 eV, and direct."]}, "run_times": {"this_calculation": ["r²SCANh single point (12 atoms, 54 k-points): 18 s on 16 vCPUs (Intel Xeon).", "r²SCANh single point with band energies (12 atoms, 54 k-points, bands at 6 k-points): 36 s on 16 vCPUs (AMD EPYC).", "Together these used 14 vCPU-minutes."]}}